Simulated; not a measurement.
{"formula": "GdY3S6", "space_group": "P2_1/m", "property": "relaxed structure and formation energy", "method": {"name": "r²SCAN", "program": "dft", "known_error": "On compounds other than oxides and halides in our tests, it missed measured formation enthalpies by 0.06 eV per atom and volumes by 1.6% on average. Its competing phases and elements may have used any of our builds. Put on one zero, their energies agreed within 0.13 meV per atom in nine of ten, but about one magnetic run in fifty ended in another state."}, "notes": ["A learned potential took the relaxation's first steps, and DFT finished it. No distortion of lower symmetry was looked for, except any that an order of spins or orbitals brings, so the crystal may be unstable against one.", "The hull is built from a list of measured and predicted phases of these elements, in the same method. Most of those were relaxed by a learned potential and then loosely by DFT, which in a few left the potential's cell as it was.", "In our tests the cohesive energies of 22 transition metals missed by 0.4 eV per atom on average, and a compound carries its elements' errors in proportion.", "A label such as Y1 counts that element's sites, in the structure's order.", "Our list of phases has no other structure of this formula, so none was compared.", "The gap in r²SCAN is typically 20 to 30% too narrow, by our tests.", "r²SCAN can choose the wrong magnetic order, or give one to a crystal that really has none."], "caution": "Some of these results are doubtful; see the notes after them.", "structure": {"cell": {"a": 11.037, "b": 3.96, "c": 11.304, "beta": 108.68}, "sites": [["Gd", "2e", 0.0455, 0.25, 0.1911], ["Y", "2e", 0.1611, 0.25, 0.5845], ["Y", "2e", 0.4348, 0.25, 0.3317], ["Y", "2e", 0.682, 0.25, 0.0031], ["S", "2e", 0.112, 0.25, 0.9622], ["S", "2e", 0.3975, 0.25, 0.5623], ["S", "2e", 0.4771, 0.25, 0.1124], ["S", "2e", 0.7428, 0.25, 0.7756], ["S", "2e", 0.8081, 0.25, 0.2509], ["S", "2e", 0.9183, 0.25, 0.5972]], "relaxed_in": "r²SCAN", "before_relaxation": {"source": "a guess, made by putting other elements into another crystal's structure, and relaxing or resizing it with learned potentials", "space_group": "P2_1/m", "cell": {"a": 11.025, "b": 3.968, "c": 11.299, "beta": 108.77}, "sites": [["Gd", "2e", 0.0459, 0.25, 0.191], ["Y", "2e", 0.1611, 0.25, 0.5844], ["Y", "2e", 0.435, 0.25, 0.3314], ["Y", "2e", 0.6822, 0.25, 0.003], ["S", "2e", 0.1118, 0.25, 0.9621], ["S", "2e", 0.3974, 0.25, 0.5624], ["S", "2e", 0.4767, 0.25, 0.1121], ["S", "2e", 0.7427, 0.25, 0.7751], ["S", "2e", 0.8089, 0.25, 0.2511], ["S", "2e", 0.9179, 0.25, 0.5969]]}}, "values": {"formation_energy_eV_per_atom": -2.392, "energy_above_hull_meV_per_atom": 3, "cohesive_energy_eV_per_atom": 5.8, "band_gap_eV": 1.37, "gap_is_direct": true, "least_direct_gap_eV": 1.37, "density_g_per_cm3": 4.37, "volume_Å3_per_atom": 23.4, "magnetic_order": "ferromagnetic", "kind_of_order_is_decided_in_this_method": false, "net_moment_μB_per_formula_unit": 7.0, "dimensions_of_bonding": 3, "is_polar": false, "nearest_neighbours_Å": {"Y–S": 2.66, "Gd–S": 2.83}, "neighbours": {"Gd": "8 S at 2.83 to 3.03 Å", "Y1 and Y2": "6 S at 2.66 to 2.78 Å [YS₆ octahedron, angles 83 to 99°]", "Y3": "7 S at 2.69 to 2.94 Å", "S1": "3 Gd (2 at 2.83 and 1 at 2.91 Å) and 2 Y at 2.94 Å", "S2 and S3": "4 Y at 2.67 to 2.90 Å", "S4": "3 Y (2 at 2.78 and 1 at 2.86 Å) and 2 Gd at 2.99 Å", "S5": "3 Y (2 at 2.66 and 1 at 2.70 Å) and 1 Gd at 2.91 Å", "S6": "3 Y (1 at 2.73 and 2 at 2.78 Å) and 2 Gd at 3.03 Å"}, "shortest_distances_of_other_pairs_Å": {"Gd–Y": 3.89, "Gd–Gd": 3.96, "Y–Y": 3.96}, "lowest_mixture_of_other_formulas": [{"formula": "Y2S3", "space_group": "Ia-3", "share_of_atoms": 0.75, "formation_energy_eV_per_atom": -2.408, "structure_is_by_analogy": true}, {"formula": "Gd2S3", "space_group": "Pnma", "share_of_atoms": 0.25, "formation_energy_eV_per_atom": -2.356, "structure_is_from": "the Materials Project"}], "energy_above_that_mixture_meV_per_atom": 3}, "notes_on_the_results": {"notes": ["The lowest orders that were compared lie within 1 meV per magnetic atom of each other, so in this method the crystal would order only below about 10 K, if at all, unless other pairs of spins couple more strongly.", "Through its 8 S, Gd shares faces with 2 Gd and 1 Y, edges with 2 Gd and 6 Y, and corners with 6 Y. Through its 6 S, Y1 shares edges with 3 Gd and 4 Y, and corners with 2 Gd and 5 Y (Y–S–Y 120 to 129°). Through its 6 S, Y2 shares edges with 1 Gd and 6 Y, and corners with 2 Gd and 4 Y (Y–S–Y 120 to 142°). Through its 7 S, Y3 shares a face with 1 Gd, edges with 2 Gd and 6 Y, and corners with 2 Gd and 3 Y.", "The formation energy is relative to ferromagnetic hcp Gd, hcp Y (ferromagnetic in r²SCAN, unlike the real metal; the moments lower that metal by about 40 meV per Y atom) and orthorhombic S₈.", "The Y₂S₃ in the mixture lies 9 meV per atom below a measured form, which is in space group P2_1/m (COD 4030479).", "The relaxed crystal is itself among the listed phases, one built by analogy with a form of NdY₃S₆.", "The magnetic order is undecided, since the lowest states are too close to rank with confidence.", "The band gap is direct, at Γ. Both edges of the gap belong to the majority spin."]}, "run_times": {"relaxation_and_ground_state": ["The learned potential PET-OMat, first guess at the structure, which DFT may not use (20 atoms): 7 s on 4 vCPUs (AMD EPYC).", "r²SCAN single point, 5 runs (20 atoms, spin-polarised): from 25 s to 67 s (both of those: 20 k-points, light settings) on 4 vCPUs (Intel Xeon), summing to 3.5 min.", "r²SCAN single point, 11 runs (spin-polarised): from 6 s (20 atoms, 32 k-points, light settings) to 31 s (20 atoms, 100 k-points) on 16 vCPUs, summing to 3.0 min.", "r²SCAN relaxation (20 atoms, 24 k-points, spin-polarised, 6 steps): 24 s on 16 vCPUs (Intel Xeon).", "r²SCAN single point with band energies, 2 runs (20 atoms, 100 k-points, spin-polarised): 15 s (bands at 57 k-points) and 23 s (bands at 5 k-points) on 16 vCPUs.", "Together these used 78 vCPU-minutes."]}}